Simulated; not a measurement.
{"formula": "Dy4RhCd", "space_group": "F-43m", "property": "electric field gradients and quadrupole couplings", "method": {"name": "r²SCAN", "program": "our DFT code", "known_error": "In our tests on 74 crystals, 83 quadrupole couplings of various elements lay typically 10% from the measured ones, and within 25% four times in five, though small ones can be far off."}, "notes": ["The gradients are for atoms at rest. Vzz is the tensor's principal value of largest size. A site's number counts its element's sites in the structure's order.", "In our tests on five metals of lanthanides with 4f in the core, each relaxed in both codes, our DFT code's and VASP's gradients at atoms other than the lanthanide and Pt differed by up to a quarter, and small ones and their asymmetries by more.", "The remaining notes are on the crystal's structure and ground state.", "Dy is calculated as trivalent, with its 4f electrons held in the core, so their moment and levels are left out. Its PAW file is pslibrary's, regenerated with an added f projector that was set by agreement with VASP."], "caution": "Some of these results are doubtful; see the notes after them.", "structure": {"cell": {"a": 13.514}, "sites": [["Dy", "16e", 0.0992, 0.0992, 0.0992], ["Dy", "24f", 0.3133, 0, 0], ["Dy", "24g", 0.5604, 0.25, 0.25], ["Rh", "16e", 0.8922, 0.8922, 0.8922], ["Cd", "16e", 0.3304, 0.3304, 0.3304]], "relaxed_in": "r²SCAN", "starting_structure": "a calculated one from the Materials Project"}, "values": {"sites": {"Dy1": {"Vzz_1e21_V_per_m2": null}, "Dy2": {"Vzz_1e21_V_per_m2": null}, "Dy3": {"Vzz_1e21_V_per_m2": null}, "Rh": {"Vzz_1e21_V_per_m2": 11.5, "asymmetry": 0.0}, "Cd": {"Vzz_1e21_V_per_m2": 1.82, "asymmetry": 0.0, "Vzz_axis": "along ⟨111⟩"}}}, "ground_state": {"method": "r²SCAN", "program": "our DFT code", "energy_above_hull_meV_per_atom": 0, "magnetic_order_without_4f_moments": "none"}, "notes_on_the_results": {"notes": ["In 10²¹ V/m², Vzz comes out as −5.88 (asymmetry 0.00) at Dy1, −2.19 (asymmetry 0.08) at Dy2 and −11.0 (asymmetry 0.12) at Dy3. That isn't given as a value, since the 4f electrons are frozen as a round shell, which leaves out their own gradient.", "Among the atoms of Cd, Vzz lies along 4 different directions.", "At Rh, a coarser mesh of k-points may change the gradient by up to a quarter, or by 0.04 × 10²¹ V/m² where it is small."]}, "run_times": {"this_property": ["Our DFT code, r²SCAN single point with electric field gradients, 2 runs (24 atoms): 31 s (7×7×7 k-mesh) and 33 s (6×6×6 k-mesh) on 16 vCPUs (AMD EPYC)."]}}